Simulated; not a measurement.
{"formula": "HfTi4Rh", "space_group": "C2/m", "property": "electric field gradients and quadrupole couplings", "method": {"name": "r²SCAN", "program": "dft", "known_error": "In our tests on 74 crystals, none a known magnet or with a U, 83 quadrupole couplings lay typically 10% from the measured ones, but small ones can be far off, and in four salts with nearly degenerate d orbitals Fe's Mössbauer splittings were mostly 1.6 to 3 times too large."}, "notes": ["The gradients are for atoms at rest. Vzz is the tensor's principal value of largest size. A coupling is the size of eQVzz/h, for the isotope's tabulated quadrupole moment Q (Stone, IAEA, INDC(NDS)-0833, 2021). A site's number counts its element's sites in the structure's order.", "Spin–orbit coupling is left out, which can move the gradients at and beside Hf. In our tests it moved some heavy elements' by next to nothing, and Bi's in Bi₂Se₃ by over half.", "The gradients are those of the magnetic state, whose order, uneven filling of the orbitals or slight distortion can give a site a gradient or an asymmetry that the structure's symmetry forbids. Where it makes a site's atoms differ, the largest is given. An NQR line leaves out the hyperfine field of that order, which would split it."], "caution": "Some of these results are doubtful; see the notes after them.", "structure": {"cell": {"a": 9.713, "b": 4.567, "c": 5.503, "beta": 122.64}, "sites": [["Hf", "2a", 0, 0, 0], ["Ti", "4i", 0.3002, 0, 0.6581], ["Ti", "4i", 0.3436, 0, 0.1827], ["Rh", "2c", 0, 0, 0.5]], "relaxed_in": "r²SCAN", "starting_structure": "a calculated one from the Alexandria database"}, "values": {"sites": {"Hf": {"Vzz_1e21_V_per_m2": 8.79, "asymmetry": 0.62, "isotope": "177Hf", "quadrupole_coupling_size_MHz": 717, "highest_NQR_line_MHz": 147}, "Ti1": {"Vzz_1e21_V_per_m2": -1.17, "asymmetry": 0.03, "Vzz_axis": "at 21° to its shortest bond (to Rh)", "isotope": "49Ti", "quadrupole_coupling_size_MHz": 7.01, "highest_NQR_line_MHz": 1.5}, "Ti2": {"Vzz_1e21_V_per_m2": 3.02, "asymmetry": 0.92, "Vzz_axis": "at 29° to its shortest bond (to Ti)", "isotope": "49Ti", "quadrupole_coupling_size_MHz": 18.0, "highest_NQR_line_MHz": 3.5}, "Rh": {"Vzz_1e21_V_per_m2": -4.24, "asymmetry": 0.71}}}, "ground_state": {"method": "r²SCAN", "program": "dft", "energy_above_hull_meV_per_atom": 35, "magnetic_order": "antiferromagnetic", "kind_of_order_is_decided_in_this_method": false}, "notes_on_the_results": {"notes": ["At Hf and Rh, a coarser mesh of k-points may change the gradient by up to a quarter, or by 0.04 × 10²¹ V/m² where it is small.", "Where the asymmetry is near 1, Vzz's sign and axis say little.", "The remaining notes are on the crystal's structure and ground state.", "The magnetic order is undecided, since the lowest states are too close to rank with confidence. DFT often gives a metal weak moments that the real one lacks, so this one's may not be real."]}, "run_times": {"this_property": ["r²SCAN single point with electric field gradients, 2 runs (6 atoms, spin-polarised): 2.4 min (1,944 k-points) and 5.7 min (3,888 k-points) on 16 vCPUs (AMD EPYC)."]}}